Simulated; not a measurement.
{"formula": "CaSn3Se4", "space_group": "Cmmm", "property": "optical response and colour of a metal", "method": {"name": "r²SCAN+rVV10", "program": "dft", "known_error": "In our tests on 21 metals, its reflectance near 633 nm missed the measured one by 4 percentage points in the median, but by 19 to 28 in copper, TiN and AuAl₂, and in an earlier test by 38 in VN."}, "notes": ["The spectrum is that of independent particles, without local fields or spin–orbit coupling. The free electrons' damping isn't calculated, but taken as 0.1 eV. The transitions between bands are smeared by 0.1 eV, and their lifetimes, which would smooth peaks and dips, are left out.", "A reflectance is a flat surface's at normal incidence, and the colour is that of its mirror reflection in daylight. They and ε are means over polarisations. The film is free-standing and has that mean ε, and the sunlight is AM1.5G. The sphere is far smaller than the wavelength, and a value for a range is a mean over photon energy.", "The remaining notes are on the crystal's structure and ground state.", "The ground state's two gaps alone don't show whether spin–orbit coupling has inverted the bands."], "caution": "Some of these results are doubtful; see the notes after them.", "structure": {"cell": {"a": 8.484, "b": 11.98, "c": 4.227}, "sites": [["Ca", "2a", 0, 0, 0], ["Sn", "2b", 0.5, 0, 0], ["Sn", "4f", 0.25, 0.25, 0.5], ["Se", "4h", 0.2448, 0, 0.5], ["Se", "4i", 0, 0.2474, 0]], "relaxed_in": "r²SCAN+rVV10", "starting_structure": "a calculated one from the Alexandria database"}, "values": {"unscreened_plasma_energy_of_free_electrons_eV": null, "polarisation_of_plasmon_and_onset": "none, as they are those of the mean ε", "lowest_plasmon_eV": null, "interband_onset_eV": null, "reflectance_percent": {"450 nm": 49, "550 nm": 47, "633 nm": 46, "650 nm": 45}, "permittivity_at_633_nm": {"ε1": 17, "ε2": 15}, "interband_ε2": {"0.5 eV": 5.4, "0.75 eV": 6.0, "1 eV": 7.4, "1.25 eV": 9.9, "1.5 eV": 14, "2 eV": 16, "3 eV": 18, "5 eV": 8.7}, "colour_CIELAB": {"L*": 74, "a*": -1, "b*": -1, "C*": 2}, "sunlight_absorbed_by_an_opaque_piece_percent": 54, "daylight_through_a_10_nm_film_percent": 22, "width_of_hyperbolic_range_eV": 0.0, "absorption_of_a_small_sphere_in_water_um2_per_um3": {"400 to 700 nm": 9.1, "700 to 1350 nm": 2.4}, "mean_interband_ε2_from_800_to_2500_nm": 8.4}, "ground_state": {"method": "r²SCAN+rVV10", "program": "dft", "energy_above_hull_meV_per_atom": 58, "magnetic_order": "none"}, "notes_on_the_results": {"notes": ["In this method it is a semimetal, whose few free carriers depend on how the Fermi level is smeared. Their plasma energy comes out about 0.3 eV (0.3 along a, 0.2 along b and 0.3 along c), which is too rough to count as a value, and the plasmon gets none either.", "Up to 8 eV, the mean ε₂ of the transitions between bands has a local peak of 20 at 2.6 eV. It is already over 1 at 0.3 eV, the lowest energy that is looked at, so no onset is given.", "The absorption of a small sphere of it in water has no strong, clear peak between 0.5 and 5 eV, but rises to 60 μm² per μm³ by 5 eV. The sphere's plasmon needs ε₁ near −3.5 and a small ε₂.", "From 3.62 eV to 3.83 eV, ε₁ is negative for one polarisation and positive for another, and that is the widest of several such stretches. But to count as hyperbolic it has to be larger in size than ε₂ in both, and no such range is 0.05 eV wide. Within that stretch it comes nearest at 3.72 eV, where ε is 1.6 + 15i along a, −0.50 + 18i along b and −1.5 + 16i along c.", "The remaining notes are on the crystal's structure and ground state.", "The ground state's bands, in r²SCAN+rVV10, touch or overlap only slightly, and that functional can close a real gap."]}, "run_times": {"this_property": ["r²SCAN+rVV10 single point with independent-particle optics (8 atoms, 144 k-points, 65 empty bands): 19 min on 4 vCPUs (AMD EPYC)."]}}